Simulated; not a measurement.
{"subject": "Segregation of Cl in place of Co to the Σ9 (221)[1-10] symmetric tilt boundary of CoSi2 (fluorite)", "series": ["Guests in place of Co at the Σ9 (221)[1-10] symmetric tilt boundary of CoSi2 (fluorite), in which the guest changes", "Cl in place of Co at the grain boundaries of CoSi2 (fluorite), in which the boundary changes"], "method": "Plane-wave PAW r²SCAN, at a cutoff of 510 eV, with no spin–orbit coupling, zero-point energy or entropy. The periodic cell has 252 sites and one guest for every 1.27 nm² of the boundary, 11.3 Å from its images. Its size is fixed, and its second boundary, whose atoms are held, is 12.5 Å away. The learned potential PET-MAD proposed forms at the boundary from 35 starts. r²SCAN relaxed 8 of those forms, mostly the likeliest to be lowest. The perfect crystal, in a cell of 96 sites, was searched likewise. Throughout, the perfect crystal included, the guest replaces one Co atom. It may prefer another sort of site, which isn't compared here. A guest beside a vacancy wasn't tried, and a large one may lie lower there. Relaxations ran to 0.015 eV/Å, looser than the program's default, on 4 k-points with a Gaussian smearing of 0.25 eV. Each energy is a single point on 20 k-points, at a smearing of 0.15 eV, with a search for lower electronic states, extrapolated to no smearing. In those the program solves a few k-points and interpolates to the rest, which isn't its default, and the search's trials take a coarser mesh. The other cells' meshes are about as dense. The other methods are such single points on r²SCAN's lowest structures, scaled to their own volume of CoSi2: PBEsol (390 eV, lengths × 0.9993) and RPBE (390 eV, lengths × 1.0144). Neighbours are an element's atoms up to 1.25 times as far as its nearest. A segregation energy is a form's energy less that of the guest's lowest form in the perfect crystal, so a negative one means that the boundary binds it. The perfect crystal's lowest form was also relaxed in r²SCAN in a cell of 324 sites. That changes its lowest energy by -0.15 eV in r²SCAN, and the segregation energies count from there. PBEsol and RPBE take r²SCAN's change. Whether the guest would dissolve or precipitate isn't tested.", "known_errors": "In our tests on 6 cases in conducting compounds, twice the area moved the lowest segregation energy by 0.03 eV on average (3% of the mean size, and at most 0.05 eV), and the change in the work of separation by 0.02 eV on average (2% of the mean size, and at most 0.03 eV). Harder searches on other potentials found a form over 0.05 eV lower, in the bulk or at the boundary, in 1 of 20 random cases, and on the faces in 1 of 20. The wider cells were of NiAl, RuAl and TiN, the searches were in those, ZrN and TaN, and neither had a silicide or an antisite. ", "lab_check": "Too few measurements could be compared to pass or fail our segregation energies in conducting compounds. Against the only one, a loosely measured free energy in NiAl, r²SCAN bound the guest too strongly, by 438% of the measured size.", "clean_boundary": {"method": "r²SCAN", "crystal": "fluorite", "sigma": 9, "disorientation_deg": 38.94, "energy_J_m2": 0.974, "excess_volume_A": 0.09, "work_of_separation_J_m2": 2.75, "roomiest_hole_radius_A": 2.41, "roomiest_hole_radius_in_the_bulk_A": 2.3, "repeat_in_coincidence_cells": 1, "found_by": "A search of 718 trials on interatomic potentials, ranked by the learned PET-MAD, varied the grains' slide, the boundary's number of atoms and its repeat, at the crystal's composition. r²SCAN relaxed the lowest candidates, and this is the lowest of those that ended soundly, or the simplest that ties with it. Another form lies within 3% of its energy."}, "in_the_perfect_crystal": [{"form": "in place of Co", "r²SCAN": {"site_without_the_guest": {"neighbours": "8 Si at a mean 2.30 Å", "Voronoi_volume_A3": 10.6}, "guest_to_neighbours_A": {"Si": [2.61, 2.61, 2.61, 2.61, 2.61, 2.61, 2.61, 2.61]}, "guest_Voronoi_volume_A3": 15.4, "largest_move_of_the_host_A": 0.31, "guest_Bader_charge_e": -0.88}}], "at_the_boundary": [{"form": "in place of Co, 0.6 Å from the plane", "such_places_per_nm2": 4.72, "r²SCAN": {"site_without_the_guest": {"neighbours": "7 Si at a mean 2.25 Å and 1 Co at a mean 2.78 Å", "Voronoi_volume_A3": 10.7}, "guest_to_neighbours_A": {"Si": [2.32, 2.45, 2.57, 2.73, 2.73, 2.78, 2.78], "Co": [3.03, 3.59, 3.59, 3.67, 3.67, 3.69, 3.73, 3.73, 3.78]}, "guest_Voronoi_volume_A3": 16.5, "largest_move_of_the_host_A": 0.6, "guest_Bader_charge_e": -0.88, "segregation_energy_eV": 0.02}}, {"form": "in place of Co, 2.1 Å from the plane (the roomiest site)", "such_places_per_nm2": 4.72, "r²SCAN": {"site_without_the_guest": {"neighbours": "7 Si at a mean 2.33 Å and 1 Co at a mean 2.78 Å", "Voronoi_volume_A3": 12.0}, "guest_to_neighbours_A": {"Si": [2.52, 2.52, 2.56, 2.57, 2.61, 2.61, 2.7], "Co": [3.2, 3.65, 3.66, 3.66, 3.68, 3.69, 3.76, 3.77, 3.79, 3.79]}, "guest_Voronoi_volume_A3": 16.1, "largest_move_of_the_host_A": 0.37, "guest_Bader_charge_e": -0.85, "segregation_energy_eV": 0.18}}, {"form": "in place of Co, 1.4 Å from the plane", "such_places_per_nm2": 4.72, "r²SCAN": {"site_without_the_guest": {"neighbours": "8 Si at a mean 2.31 Å", "Voronoi_volume_A3": 10.7}, "guest_to_neighbours_A": {"Si": [2.46, 2.46, 2.52, 2.59, 2.59, 2.64, 2.69, 2.92]}, "guest_Voronoi_volume_A3": 15.4, "largest_move_of_the_host_A": 0.46, "guest_Bader_charge_e": -0.91, "segregation_energy_eV": 0.48}}, {"form": "in place of Co, 3.5 Å from the plane (the tightest site)", "such_places_per_nm2": 4.72, "r²SCAN": {"site_without_the_guest": {"neighbours": "8 Si at a mean 2.30 Å", "Voronoi_volume_A3": 10.5}, "guest_off_that_site_A": 0.7, "guest_to_neighbours_A": {"Si": [2.16, 2.43, 2.43, 2.56]}, "guest_Voronoi_volume_A3": 15.3, "largest_move_of_the_host_A": 0.53, "guest_Bader_charge_e": -0.99, "segregation_energy_eV": 0.61}}], "lowest_form": {"segregation_energy_eV": {"r²SCAN": 0.02, "PBEsol": -0.07, "RPBE": -0.06}, "agreement": "In PBEsol and RPBE the boundary binds the guest. In r²SCAN the value is within 0.05 eV of zero. They span 0.09 eV, or 129% of the largest."}, "cohesion": {"method": "The cell is parted at the weakest cut that was found for the clean boundary (others may be as weak) by 13 Å of vacuum, with a dipole correction, and relaxed. The change in the work of separation is the guest's energy on the faces less that in its lowest form at the boundary (Rice and Wang's measure), so a positive one strengthens it and a negative one embrittles it. This is ideal brittle parting, with no plasticity, and it matters only as far as the guest gathers there. r²SCAN relaxed 3 of the potential's forms on the faces.", "lab_check": "Too few measurements could be compared to pass or fail our changes to cohesion in conducting compounds. r²SCAN had the right sign for 0 of 2 guests that mechanical tests find to strengthen NiAl's boundaries, or for 2 of 2 with the guest left where the cut finds it. No other compound was checked.", "with_the_guest_in_its_lowest_form_on_or_just_under_either_face": {"form": "0.9 Å beyond the outermost plane of a face that ends in Co and Si, with one Co site left empty 2.4 Å away", "r²SCAN": {"site_without_the_guest": {"neighbours": "6 Si at a mean 2.29 Å"}, "guest_off_that_site_A": 2.38, "guest_to_neighbours_A": {"Si": [2.11]}, "largest_move_of_the_host_A": 0.34, "guest_Bader_charge_e": -0.77, "change_in_work_function_eV": 0.03, "segregation_energy_eV": -4.32}, "change_in_work_of_separation_eV_per_guest": {"r²SCAN": -4.33, "PBEsol": -3.82, "RPBE": -3.93}, "at_this_coverage": {"r²SCAN": {"J_m2": -0.55, "percent_of_the_clean_work": -19.8}}, "agreement": "The methods agree on the sign. In r²SCAN, PBEsol and RPBE it lowers the work of separation of the boundary. They span 0.51 eV, or 12% of the largest."}, "with_the_guest_left_where_that_cut_finds_it": {"form": "0.9 Å beyond the outermost plane of a face that ends in Co and Si, with one Co site left empty 2.4 Å away", "r²SCAN": {"site_without_the_guest": {"neighbours": "6 Si at a mean 2.29 Å"}, "guest_off_that_site_A": 2.39, "guest_to_neighbours_A": {"Si": [2.11]}, "largest_move_of_the_host_A": 0.33, "guest_Bader_charge_e": -0.77, "change_in_work_function_eV": 0.03, "segregation_energy_eV": -4.32}, "change_in_work_of_separation_eV_per_guest": {"r²SCAN": -4.33, "PBEsol": -3.82, "RPBE": -3.93}, "at_this_coverage": {"r²SCAN": {"J_m2": -0.55, "percent_of_the_clean_work": -19.8}}, "agreement": "The methods agree on the sign. In r²SCAN, PBEsol and RPBE it lowers the work of this parting, which isn't the easiest. They span 0.51 eV, or 12% of the largest."}}, "structure": {"about": "The lowest form at the boundary, relaxed in r²SCAN, in Å, from the guest outwards. The boundary is normal to z.", "cell": [[11.276, 0.0, 0.0], [0.0, 11.276, 0.0], [0.0, 0.0, 24.979]], "atoms": "Cl 0.00 0.00 0.00; Si 0.00 1.45 1.81; Si 0.00 -1.94 -1.50; Si 0.00 0.82 -2.43; Si -2.36 -1.29 0.49; Si 2.36 -1.29 0.49; Si 2.14 1.74 -0.29; Si -2.15 1.74 -0.29; Co 0.00 -0.49 2.99; Co -1.88 -2.94 -0.85; Co 1.88 -2.94 -0.85; Si -1.80 -1.75 2.65; Si 1.80 -1.75 2.65; Co -1.86 2.58 1.85; Co 1.86 2.58 1.85; Co 0.00 -1.10 -3.52; Co 1.86 2.00 -2.55; Co -1.86 2.00 -2.55; Co 3.77 0.20 -0.13; Co -3.78 0.20 -0.13; Si 1.93 0.73 3.27; Si -1.93 0.73 3.27; Si 0.00 -4.15 -0.54; Si 1.91 -2.36 -3.14; Si -1.91 -2.36 -3.14; Si -3.80 1.48 1.64; Si 3.80 1.48 1.64; Si 3.80 -1.72 -1.44; Si -3.80 -1.72 -1.44; Si 1.90 0.15 -4.02; Si -1.91 0.15 -4.02; Si 3.77 0.76 -2.29; Si -3.78 0.76 -2.29; Si 0.00 3.31 -3.08; Si 0.00 3.88 2.39; Co 3.78 -0.59 2.55; Co -3.78 -0.59 2.55; Si 1.88 3.97 -1.55; Si -1.89 3.97 -1.55; Si -1.88 -4.22 1.33; Si 1.88 -4.22 1.33; Si 0.00 -2.49 4.20; Si -1.88 4.52 0.74; Si 1.88 4.52 0.74; Si 0.00 0.12 5.12; Co 3.75 -1.12 -3.60; Co -3.76 -1.12 -3.60; Co 0.00 5.17 -1.68; Co -1.88 -3.70 3.62; Co 1.88 -3.70 3.62; Si 1.88 3.23 4.13; Si -1.88 3.23 4.14; Si 3.77 -4.13 -0.58; Si -3.77 -4.13 -0.58; Si 1.89 -4.82 -2.24; Si -1.89 -4.82 -2.24; Co 0.00 -5.55 1.10; Si 5.64 -1.01 0.24; Si -0.01 -2.99 -4.90; Si -0.01 -0.50 -5.77; Si 1.87 2.62 -4.85; Si -1.89 2.62 -4.85; Si 5.64 1.55 -0.30; Si 3.76 3.27 -3.09; Si -3.76 3.27 -3.09; Si 3.74 3.87 2.39; Si -3.74 3.87 2.39; Co 1.91 1.34 5.43; Co -1.92 1.34 5.43; Si 0.00 -4.94 3.26; Si 3.77 -2.43 4.08; Si -3.77 -2.43 4.08; Si 3.77 0.06 4.94; Si -3.77 0.06 4.94; Co 0.00 4.46 4.58; Co 1.88 -4.25 -4.41; Co -1.89 -4.25 -4.41; Si -5.64 -1.87 2.45; Co 5.64 -2.95 -0.88; Si 0.00 2.59 5.91; Co -5.64 2.65 1.95; Co 5.64 2.01 -2.63; Co -0.01 3.88 -5.26; Co 1.87 0.76 -6.22; Si 5.64 0.71 3.24; Co -1.89 0.76 -6.22; Co 0.00 -1.81 6.34; Co 3.77 5.17 -1.69; Co -3.77 5.17 -1.69; Si 0.00 -5.49 -3.95; Co -3.75 -5.55 1.08; Co 3.75 -5.55 1.07; Si 5.64 -2.37 -3.16; Si 3.76 -3.01 -4.92; Si -3.77 -3.01 -4.92; Si 1.88 -3.07 5.89; Si -1.89 -3.08 5.89; Si 3.76 -0.49 -5.80; Si 5.63 0.14 -4.03; Si -3.77 -0.49 -5.80; Si -0.01 2.03 -6.63; Si -3.75 -4.94 3.24; Si 3.75 -4.94 3.24; Si 5.63 3.91 -1.52; Si 1.89 -0.55 6.76; Si -1.90 -0.55 6.76; Si -5.64 -4.23 1.28; Si -5.63 4.53 0.75; Co 3.75 4.47 4.58; Co -3.75 4.47 4.58; Si 3.77 2.60 5.92; Co -0.01 -2.35 -7.10; Si -3.78 2.60 5.92; Co 3.76 -1.81 6.26; Co -3.77 -1.81 6.26; Co 3.75 3.87 -5.28; Co -3.76 3.87 -5.27; Co -5.64 -3.71 3.59; Si 1.87 -5.55 5.02; Si -1.88 -5.55 5.02; Si -5.64 3.24 4.16; Si 3.76 -5.51 -3.96; Si -3.77 -5.51 -3.95; Si 5.64 -4.83 -2.26; Si 1.87 -3.62 -6.62; Si -1.89 -3.62 -6.62; Si 1.87 -1.11 -7.58; Si 3.75 2.02 -6.64; Si -1.89 -1.11 -7.58; Si -3.76 2.03 -6.64; Si 5.63 2.62 -4.88; Co 5.63 1.31 5.40; Si 1.87 5.14 -5.73; Si -1.88 5.14 -5.72; Si 1.88 2.00 7.64; Si -1.90 2.00 7.64; Co 5.63 -4.26 -4.42; Co 3.75 -2.36 -7.12; Co -3.77 -2.36 -7.12; Co 5.63 0.76 -6.24; Si 0.00 5.11 6.78; Si -0.01 -3.66 7.68; Si -0.01 -1.16 8.53; Si 5.63 -3.08 5.85; Si 1.87 1.37 -8.41; Si -1.89 1.37 -8.41; Si -0.01 4.50 -7.49; Co -0.01 3.24 8.12; Si 5.63 -0.55 6.74; Co 1.87 -4.92 7.25; Co -1.88 -4.92 7.25; Co 1.87 0.11 8.93; Co -1.90 0.11 8.94; Co -0.01 2.63 -8.88; Si 3.75 -3.65 7.65; Si -3.77 -3.65 7.65; Si 3.75 5.11 6.78; Si -3.76 5.11 6.78; Si 3.75 -1.16 8.49; Si 5.63 -5.55 5.01; Si -3.77 -1.16 8.49; Si -0.01 -4.28 -8.37; Si 5.63 -3.62 -6.63; Si -0.01 -1.80 -9.27; Si -0.01 1.33 9.39; Si 3.75 4.50 -7.50; Si 5.63 -1.11 -7.59; Si -3.77 4.50 -7.50; Co 3.76 3.25 8.12; Si 5.63 5.13 -5.73; Co -3.78 3.25 8.12; Si 5.63 1.98 7.62; Co 1.87 -5.51 -7.92; Co -1.89 -5.51 -7.92; Si 1.87 4.49 8.60; Si -1.89 4.49 8.60; Co 3.74 2.63 -8.88; Co -3.77 2.63 -8.88; Si -0.01 0.75 -9.99; Co 1.87 -0.51 -9.89; Co -1.89 -0.51 -9.89; Si 3.75 -4.28 -8.38; Si -3.77 -4.28 -8.37; Si 3.75 -1.80 -9.28; Si -3.77 -1.80 -9.28; Si 1.87 3.88 -9.24; Si -1.89 3.88 -9.24; Si 3.75 1.34 9.39; Si -3.77 1.34 9.39; Si 5.63 1.37 -8.42; Co -0.01 -3.02 9.90; Co 5.63 -4.91 7.23; Si 1.87 -4.29 9.43; Si -1.89 -4.29 9.43; Co 5.63 0.10 8.93; Si 1.87 -1.78 10.26; Si -1.89 -1.78 10.26; Si 3.74 0.75 -9.99; Si -3.77 0.75 -9.99; Si -0.01 3.83 10.28; Co 3.75 -3.02 9.88; Co -3.77 -3.02 9.88; Co 5.63 -5.52 -7.92; Si 5.63 4.51 8.60; Co -0.01 -3.69 -10.63; Si 1.87 0.71 11.12; Si -1.89 0.71 11.12; Si 1.87 -2.55 -10.91; Si -1.89 -2.55 -10.91; Co 5.63 -0.50 -9.90; Si 1.87 -4.93 -10.11; Si -1.89 -4.93 -10.11; Si 5.62 3.87 -9.24; Si 3.75 3.83 10.29; Si -0.01 3.14 -11.17; Si -3.77 3.83 10.29; Si 5.63 -4.29 9.42; Co -0.01 1.94 11.64; Si 5.63 -1.78 10.25; Co 3.74 -3.69 -10.63; Co -3.77 -3.69 -10.63; Si -0.01 -4.89 11.00; Co 1.87 5.12 10.90; Co -1.89 5.12 10.90; Si 3.74 3.14 -11.17; Si -3.77 3.14 -11.17; Si -0.01 0.01 -12.22; Co 1.87 4.47 -11.39; Co -1.89 4.47 -11.39; Co 3.74 1.94 11.64; Co -3.77 1.94 11.64; Si -0.01 -2.49 12.18; Si 1.87 3.09 11.92; Si -1.89 3.09 11.92; Si 5.62 0.71 11.12; Si 5.62 -2.55 -10.91; Si 5.62 -4.93 -10.11; Co 1.87 -1.16 12.40; Co -1.89 -1.16 12.40; Si 3.74 -4.89 11.00; Si -3.77 -4.89 11.00; Si 3.74 0.01 -12.22; Si -3.77 0.01 -12.22; Si 3.74 -2.49 12.18; Si -3.77 -2.49 12.18; Si -0.01 -5.63 -11.74; Co 5.62 5.13 10.90; Co 5.62 4.47 -11.39; Si 5.62 3.09 11.92; Si 3.74 -5.63 -11.74; Si -3.77 -5.63 -11.74; Co 5.62 -1.16 12.40"}, "run_times": ["relaxations with the learned potential PET-MAD, which propose the guest's sites, 3 runs (96 to 252 atoms): 46 to 869 s each on 16 vCPUs (AMD EPYC).", "r²SCAN relaxation, 3 runs (96 atoms): 48 to 113 s each on 8 vCPUs (AMD EPYC).", "r²SCAN single point, with a search for lower electronic states, in the DFT code, 4 runs (96 atoms): 340 to 477 s each on 8 vCPUs (AMD EPYC).", "PBEsol stresses of the perfect crystal, for its lattice, in the DFT code (3 atoms): 6 s on 16 vCPUs (AMD EPYC).", "PBEsol single point, with a search for lower electronic states, in the DFT code, 2 runs (96 atoms): 176 to 418 s each on 8 vCPUs (AMD EPYC, Intel Xeon).", "RPBE stresses of the perfect crystal, for its lattice, in the DFT code (3 atoms): 6 s on 16 vCPUs (AMD EPYC).", "RPBE single point, with a search for lower electronic states, in the DFT code, 2 runs (96 atoms): 163 to 1,002 s each on 8 vCPUs (AMD EPYC, Intel Xeon).", "r²SCAN relaxation (252 atoms): 13 s on one H200.", "r²SCAN relaxation, 19 runs (252 atoms): 217 to 863 s each on 16 vCPUs (AMD EPYC, AMD EPYC 9755, Intel Xeon, Intel Xeon 6975P-C).", "r²SCAN single point, with a search for lower electronic states, in the DFT code, 2 runs (252 atoms): 66 to 96 s each on one H200.", "r²SCAN single point, with a search for lower electronic states, in the DFT code, 8 runs (252 to 324 atoms): 66 to 113 s each on one H100.", "PBEsol single point, with a search for lower electronic states, in the DFT code, 3 runs (252 atoms): 38 to 62 s each on one H100.", "PBEsol single point, with a search for lower electronic states, in the DFT code, 2 runs (252 atoms): 31 to 41 s each on one H200.", "RPBE single point, with a search for lower electronic states, in the DFT code, 3 runs (252 atoms): 35 to 50 s each on one H100.", "RPBE single point, with a search for lower electronic states, in the DFT code, 2 runs (252 atoms): 40 to 48 s each on one H200.", "r²SCAN single point, with a search for lower electronic states, in the DFT code, in which at least one calculation stopped for want of memory, 2 runs: 116 to 264 s each on 32 vCPUs (Intel Xeon).", "r²SCAN relaxation (324 atoms): 11 s on one H100."]}